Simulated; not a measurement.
{"formula": "ZrCo3P2", "space_group": "C2/m", "property": "orbital make-up of the electronic states", "method": {"name": "r²SCAN, with Löwdin's projections of the states", "program": "our DFT code", "known_error": "In our tests on 61 crystals, our DFT code and VASP agreed within 0.05 eV on a centre and 1 point on a share nine times in ten, but another choice of orbitals often changes a share by 10 to 60% of itself, and typically moves a centre by 0.1 eV, or by 0.3 for an early metal's d and 0.7 for a metal's p."}, "notes": ["Our DFT code projects the states on free atoms' orbitals, made orthogonal by Löwdin's method, and our own script averages over energy, so counts and shares are approximate.", "A shell's centre is the mean energy of the middle 80% of its filled states, over all its element's atoms, and its marks are the means around their 10% and 90% points. Its count includes its share of the bonds, so a formally empty shell has one too.", "Energies are from the Fermi level, and states are counted down to −12 eV, or −17 for Zr 4d and P 3p. A shell may have gaps between its marks, so its centre is a mean and needn't be a level. Weight in a distant band can pull a mark far out, and the centre too.", "Densities of states are of both spins, and are converged to about 5%, except beside narrow peaks and in dips. Those at the Fermi level are averaged over about 0.1 eV, so beside a steep edge they take in its tail.", "The rest of the states lies in shells that aren't named, such as most elements' outer s, or in no orbital, as between the atoms. Most metals' empty p shells aren't projected on, so their neighbours' counts and shares take in part of that weight.", "The remaining notes are on the crystal's structure and ground state.", "r²SCAN puts the magnetic metals Cr, Fe and Co too low in energy beside many of their compounds, so one that has been made can seem unstable, most of all where that element is among its competing phases.", "r²SCAN can give a metal moments that are too large, or that the real one lacks, and can choose the wrong order."], "caution": "The crystal's structure or ground state is in some doubt; see the notes after the results.", "values": {"filled_shells": {"Zr 4d": {"electrons_per_atom": 3.2, "centre_eV": -3.33, "lower_mark_eV": -8.3, "upper_mark_eV": -0.8}, "Co 3d": {"electrons_per_atom": 7.9, "centre_eV": -2.28, "lower_mark_eV": -4.9, "upper_mark_eV": -0.8}, "P 3p": {"electrons_per_atom": 3.7, "centre_eV": -5.56, "lower_mark_eV": -7.6, "upper_mark_eV": -2.7}}, "states_at_the_fermi_level_per_eV_per_atom": 0.37, "mean_states_per_eV_per_atom_in_ranges_from_the_fermi_level": {"−1.5 to 0 eV": 0.98, "−0.3 to 0 eV": 0.41, "0 to 0.3 eV": 0.39, "0 to 1.5 eV": 0.53}, "shares_at_the_fermi_level_percent": {"Co 3d": 71, "Zr 4d": 15, "P 3p": 10, "the rest": 5}, "states_at_the_fermi_level_per_eV_per_atom_of_its_element": {"Zr 4d": 0.32, "Co 3d": 0.52, "P 3p": 0.11}}, "structure": {"cell": {"a": 14.506, "b": 3.577, "c": 8.858, "beta": 107.5}, "sites": [["Zr", "2a", 0, 0, 0], ["Zr", "4i", 0.1532, 0, 0.6916], ["Co", "2d", 0, 0.5, 0.5], ["Co", "4i", 0.0419, 0, 0.3336], ["Co", "4i", 0.2181, 0, 0.3917], ["Co", "4i", 0.322, 0, 0.0363], ["Co", "4i", 0.3785, 0, 0.7962], ["P", "4i", 0.1991, 0, 0.1328], ["P", "4i", 0.3608, 0, 0.5465], ["P", "4i", 0.4628, 0, 0.218]], "relaxed_in": "r²SCAN", "starting_structure": "a calculated one from the Alexandria database"}, "ground_state": {"method": "r²SCAN", "program": "our DFT code", "energy_above_hull_meV_per_atom": 50, "magnetic_order": "ferrimagnetic", "kind_of_order_is_decided_in_this_method": false}, "notes_on_the_results": {"notes": ["Within 1.5 eV of the Fermi level the density of states, per eV and atom and averaged over about 0.1 eV, is highest (1.71) at −1.45 eV. Within 1.5 eV of the Fermi level it is lowest (0.36) at −0.05 eV.", "The remaining notes are on the crystal's structure and ground state.", "The magnetic order is undecided, since the lowest states are too close to rank with confidence."]}, "run_times": {"this_property": ["Our DFT code, r²SCAN single point with density of states (18 atoms, 500 k-points, 2,888-point k-mesh for the density of states, spin-polarised): 4.5 min on 16 vCPUs (AMD EPYC)."]}}